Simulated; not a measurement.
{"formula": "Si3N4", "space_group": "P6_3/m", "property": "point defect", "of": {"defect": "interstitial H"}, "method": {"name": "HSE06 supercell at one k-point, with the atoms relaxed from where r²SCAN left them after a search in PBEsol, and corrected for its size, with r²SCAN's changes of energy in a larger supercell of 168 atoms", "program": "VASP 6.6.1, with our DFT code for the band gap and the permittivities, and pydefect 0.10.1 for the correction", "known_error": "Hydrogen's levels were 0.09 eV from measured ones on average in eight semiconductors, though in wide gaps it came out deep where a shallow state is also seen; those tests had no larger supercell and no relaxation in the hybrid."}, "notes": ["Charges from +1 to −1 were calculated, in a supercell of 84 atoms whose images lie 9.6 Å apart. There, at one mean-value k-point, away from Γ, VASP relaxed eleven defect structures with PBEsol, and then, with r²SCAN, the best at each charge that the defect held. A relaxation stops, often at its first step in the second functional, once it is predicted to gain under 4 meV more in the first or 8 meV in the second, and that gain is counted. One that runs out of steps may have up to 50 meV left. The size correction (after Kumagai and Oba) uses a static permittivity of 7.7.", "Only its likeliest places were calculated, so a lower one may have been missed. Only the nearest neighbours are listed, so longer bonds may be left out.", "The remaining notes are on the crystal's structure and ground state.", "The gap in r²SCAN is typically 20 to 30% too narrow, by our tests."], "caution": "Some of these results are doubtful; see the notes after them.", "structure": {"cell": {"a": 7.606, "c": 2.906}, "sites": [["Si", "6h", 0.1755, 0.4061, 0.25], ["N", "2c", "1/3", "2/3", 0.25], ["N", "6h", 0.3303, 0.2991, 0.25]], "relaxed_in": "r²SCAN", "starting_structure": "a measured one from the Crystallography Open Database"}, "values": {"host_band_gap_eV": 5.77, "stable_charges": [1, -1], "transition_levels": [{"charges": "+1/-1", "above_valence_band_eV": 3.35, "below_conduction_band_eV": 2.42}]}, "ground_state": {"method": "r²SCAN", "program": "our DFT code", "energy_above_hull_meV_per_atom": 0, "magnetic_order": "none"}, "notes_on_the_results": {"notes": ["VASP then relaxed the perfect cell and three of the defect's structures in HSE06, on the same lattice. The perfect cell's atoms hardly moved. The valence-band top is the perfect cell's highest level, moved by r²SCAN's step from its k-point to the true top, and the gap of 5.8 eV is HSE06's by our DFT code.", "With r²SCAN, VASP also relaxed the states that are stable or nearly so in a larger supercell, of 168 atoms whose images lie 13.2 Å apart, and corrected them likewise. That changed their energies by 0.00 eV at +1, 0.00 eV at 0 and −0.01 eV at −1. HSE06 wasn't run in that cell, and its energies at those charges are given the same changes.", "As the Fermi level rises through the gap, the defect's charge goes from +1 to −1. (+1/−1) lies 3.35 eV above the valence-band top and 2.42 eV below the conduction-band bottom. It takes more than one electron at once (negative U), and there the charge 0 lies 1.38 eV higher.", "Counting from the valence-band top, the study from r²SCAN's energies, in the same gap, has (+1/−1) at 3.35 eV.", "At a charge of +1, it has 1 N at 1.09 Å. At a charge of −1, it has 2 Si at 1.60 Å.", "The defect's own relaxation in HSE06 gained 0.01 eV at +1, 0.01 eV at 0 and 0.01 eV at −1.", "From H₂ gas at 1000 K and 1 bar, whatever else that would form, H⁺ costs −0.71 eV with the Fermi level at the valence-band top.", "HSE06 often makes so wide a gap too narrow, by a few tenths of an eV or, in the widest, by over 2 eV, so levels may lie further from one edge or both than is given, and one just inside the true gap may be missed."]}, "run_times": {"this_property": ["Our DFT code, r²SCAN single point (14 atoms, 72 k-points): 5 s on 4 vCPUs (AMD EPYC).", "Our DFT code, HSE06 single point with band energies (14 atoms, 63 k-points, bands at 6 k-points): 34 s on 16 vCPUs (AMD EPYC).", "Our DFT code, r²SCAN single point with band energies (14 atoms, 160 k-points, bands at 4 k-points): 6 s on 4 vCPUs (AMD EPYC).", "Our DFT code, r²SCAN DFPT Γ-point phonons, permittivity and Born charges with their ground state (14 atoms, 72 k-points, 72-point k-mesh for the density and further k-points of its own for the field's response): 18 s on 16 vCPUs (AMD EPYC).", "pydefect, finite-size charge corrections, 15 runs: 2 to 3 s each on 4 vCPUs, summing to 32 s.", "Its runs, timed or not, include those on the perfect crystal, and the semilocal search for the defect's structures."]}}